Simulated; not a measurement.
{"formula": "Ba2ScSbO6", "space_group": "Fm-3m", "property": "point defect", "of": {"defect": "La on Ba's site"}, "method": {"name": "HSE06 supercell at one k-point, with the atoms held where r²SCAN left them after a search in PBEsol, and corrected for its size", "program": "VASP 6.6.1, with our DFT code for the band gap and the permittivities, and pydefect 0.10.1 for the correction"}, "notes": ["Charges from +1 to −1 were calculated, in a supercell of 60 atoms whose images lie 10.1 Å apart. There, at one mean-value k-point, away from Γ, VASP relaxed ten defect structures with PBEsol, and then, with r²SCAN, the best at each charge that the defect held. A relaxation stops, often at its first step in the second functional, once it is predicted to gain under 4 meV more in the first or 8 meV in the second, and that gain is counted. One that runs out of steps may have up to 50 meV left. The size correction (after Kumagai and Oba) uses a static permittivity of 20.", "Where La has a partly filled d or f shell, its levels are less sure, since its structures and spins come from semilocal functionals, and a hybrid too can misplace such a shell.", "This La has its usual valence at a charge of +1, so at −1 the last electrons may be trapped on the host's atoms beside it. Only the nearest neighbours are listed, so longer bonds may be left out.", "The remaining notes are on the crystal's structure and ground state.", "The gap in r²SCAN is typically 20 to 30% too narrow, by our tests."], "caution": "Some of these results are doubtful; see the notes after them.", "values": {"host_band_gap_eV": 5.34, "stable_charges": null, "transition_levels": [{"charges": "+1/-1", "above_valence_band_eV": null, "below_conduction_band_eV": null}]}, "structure": {"cell": {"a": 8.221}, "sites": [["Ba", "8c", 0.25, 0.25, 0.25], ["Sc", "4a", 0, 0, 0], ["Sb", "4b", 0.5, 0.5, 0.5], ["O", "24e", 0.257, 0, 0]], "relaxed_in": "r²SCAN", "starting_structure": "a calculated one from the Materials Cloud three-dimensional crystals database, as copied in the data set Massive Atomic Diversity"}, "ground_state": {"method": "r²SCAN", "program": "our DFT code", "energy_above_hull_meV_per_atom": 0, "magnetic_order": "none"}, "notes_on_the_results": {"notes": ["VASP then ran HSE06 on four of the defect's structures and on the perfect cell, with the atoms held. Those are the states that were stable in r²SCAN or might become so, with any other spin that lay lowest in PBEsol but that neither of the two could hold, and the hybrid hasn't tested any other charge. The valence-band top is the perfect cell's highest level, moved by r²SCAN's step from its k-point to the true top, and the gap of 5.3 eV is HSE06's by our DFT code. These values leave out spin–orbit coupling, which hardly changes the ground state's gap.", "The study in r²SCAN has these doubts. At a charge of −1, but for the move of the conduction-band bottom to HSE06's, electrons are bound hardly more deeply than in the perfect crystal, if at all, and may lie on the host. So that charge isn't counted. Whether a charge more negative than +1 is stable isn't known, since that turns on an energy that this method can't give. The hybrid ran only on its structures, so a level beside a charge of −1 isn't settled here either.", "As the Fermi level rises through the gap, the defect's charge seems to go from +1 to −1. (+1/−1) isn't settled, and came out 4.43 eV above the valence-band top and 0.92 eV below the conduction-band bottom. It takes more than one electron at once (negative U), and there the charge 0 lies 0.41 eV higher.", "Counting from the valence-band top, the study from r²SCAN's energies, in the same gap, has (+1/−1) at 4.47 eV. Not all of that study's levels are settled.", "At a charge of +1, it has 12 O at 2.78 to 2.82 Å, where Ba had 12 O at 2.91 Å. At a charge of −1, it has 12 O at 2.35 to 3.09 Å, where Ba had 12 O at 2.91 Å.", "HSE06 often makes so wide a gap too narrow, by a few tenths of an eV or, in the widest, by over 2 eV, so levels may lie further from one edge or both than is given, and one just inside the true gap may be missed."], "on_the_method": {"known_error": "Twenty donors' levels were 0.13 eV from measured ones on average, but the eight deeper than 0.1 eV were 0.3 off and the worst 1.2."}}, "run_times": {"this_property": ["Our DFT code, HSE06 single point (10 atoms, 4×4×4 k-mesh): 12 s on 16 vCPUs (Intel Xeon).", "Our DFT code, r²SCAN single point with band energies (10 atoms, 5×5×5 k-mesh, bands at 4 k-points): 8 s on 4 vCPUs (Intel Xeon).", "Our DFT code, r²SCAN DFPT Γ-point phonons, permittivity and Born charges with their ground state (10 atoms, 4×4×4 k-mesh, further k-points of its own for the field's response): 37 s on 4 vCPUs (AMD EPYC).", "pydefect, finite-size charge corrections, 16 runs: 2 to 3 s each on 4 vCPUs, summing to 35 s.", "Its runs, timed or not, include those on the perfect crystal, and the semilocal search for the defect's structures."]}}